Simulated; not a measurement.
{"formula": "MgPd5S", "space_group": "P4/mmm", "property": "band gap", "method": {"name": "HSE06, without phonons or spin–orbit coupling", "program": "dft", "known_error": "In our tests HSE06 closed several narrow gaps, of up to 0.3 eV, and an optical one of 0.75 eV. A zero can also be false where the real crystal has a lower symmetry."}, "notes": ["The calculation keeps the crystal's symmetry, so it could miss a gap that needs orbitals or charges to order, or atoms to pair."], "structure": {"cell": {"a": 3.941, "c": 6.867}, "sites": [["Mg", "1a", 0, 0, 0], ["Pd", "1c", 0.5, 0.5, 0], ["Pd", "4i", 0, 0.5, 0.2891], ["S", "1d", 0.5, 0.5, 0.5]], "relaxed_in": "r²SCAN", "starting_structure": "a calculated one, made by putting other elements into a structure from the Materials Project or the Crystallography Open Database and relaxing it with the learned potential PET-OMat"}, "values": {"band_gap_eV": 0.0}, "ground_state": {"method": "r²SCAN", "program": "dft", "energy_above_hull_meV_per_atom": 30, "band_gap_eV": 0.0, "magnetic_order": "none"}, "run_times": {"this_property": ["HSE06 single point with band energies (7 atoms, 128 k-points, bands at 7 k-points): 68 s on 16 vCPUs (AMD EPYC).", "HSE06 single point (7 atoms, 128 k-points): 23 s on 16 vCPUs (AMD EPYC).", "Together these used 24 vCPU-minutes."]}}